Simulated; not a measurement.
{"formula": "Ba5Ga5Si", "space_group": "P-6m2", "property": "plasma frequency and Fermi velocity", "method": {"name": "r²SCAN", "program": "The DFT code and BoltzTraP2 26.3.1", "known_error": "In our tests on 28 metals, its plasma frequencies missed the measured ones by 13% in the median and were mostly too high, most of all in the magnets Fe and FeSn, at 1.7 and 2.6 times the measured."}, "notes": ["BoltzTraP2 interpolated the bands from 150 irreducible k-points. The sums over the Fermi surface are at 300 K, without spin–orbit coupling. The plasma frequency is Drude's, unscreened. All electrons are taken to have one mean free path λ, which isn't calculated. Correlations that make electrons heavier are left out."], "structure": {"cell": {"a": 5.991, "c": 10.666}, "sites": [["Ba", "1a", 0, 0, 0], ["Ba", "2h", "1/3", "2/3", 0.3249], ["Ba", "2i", "2/3", "1/3", 0.2021], ["Ga", "2g", 0, 0, 0.3324], ["Ga", "3k", 0.8138, 0.1862, 0.5], ["Si", "1c", "1/3", "2/3", 0]], "relaxed_in": "r²SCAN", "starting_structure": "a calculated one from the Alexandria database"}, "values": {"plasma_frequency_eV": 2.43, "rms_fermi_velocity_1e5_m_per_s": 4.08, "resistivity_times_mean_free_path_1e-16_ohm_m2": 37.5, "lowest_plasma_frequency_eV": 2.19, "highest_plasma_frequency_eV": 2.55, "resistivity_times_mean_free_path_along_best_axis_1e-16_ohm_m2": 36.1, "resistivity_times_mean_free_path_along_worst_axis_1e-16_ohm_m2": 40.6}, "ground_state": {"method": "r²SCAN", "program": "dft", "energy_above_hull_meV_per_atom": 26, "magnetic_order": "none"}, "notes_on_the_results": {"notes": ["The plasma frequency is 2.55 eV in the ab plane and 2.19 along c, with a root mean square of 2.43. On their own k-mesh, these sums have 0.41 states per eV and atom at the Fermi level.", "The resistivity times λ is 36.1 × 10⁻¹⁶ Ω m² in the ab plane and 40.6 along c, with a harmonic mean of 37.5."]}, "run_times": {"this_property": ["r²SCAN single point with band energies (11 atoms, 196 k-points, bands at 30 k-points): 29 s on 4 vCPUs (AMD EPYC).", "r²SCAN single point with band energies, 4 runs (11 atoms, 196 k-points): from 16 s (bands at 64 k-points) to 33 s (bands at 320 k-points) on 16 vCPUs (AMD EPYC), summing to 98 s.", "BoltzTraP2, band interpolation and Boltzmann transport, 3 runs (11 atoms, 5 bands): from 3 s (30 irreducible k-points) to 3 s (150 irreducible k-points) on 4 vCPUs (AMD EPYC), summing to 9 s.", "Together these used 29 vCPU-minutes."]}}